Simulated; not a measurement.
{"material": "amorphous Ta₂O₅", "defect": "Te in place of Ta", "method": "These results are calculated by density functional theory, in the hybrid HSE06 unless a key names another functional. The film is modelled by 6 periodic cells, with no surface, which were chosen from 8 for a low energy and a wide gap. First the learned potential PET-MAD-S 1.6 quenched them from the melt at about 70 K/ps, with springs to keep hot anions from pairing. r²SCAN then aged each by keeping whichever of over 100 local disturbances lowered it, and r²SCAN+rVV10 relaxed it to zero stress. Plain r²SCAN then relaxed its atoms once more. Each site is a random Ta atom of a cell. The film only relaxes about the defect, and isn't melted or annealed with it, so an impurity that was there during growth may be bonded otherwise. Our plane-wave PAW DFT code relaxed each charge at fixed volume and spin, first in r²SCAN (500 eV) from distorted starts and from the neighbouring charges' structures, and then in HSE06 (450 eV) from the best of those, at Γ. Spin–orbit coupling and zero-point motion are left out. Charged cells have Kumagai and Oba's correction, and vertical levels that of Gake et al., both in our own code, with the film's dielectric constants from perturbation theory in r²SCAN, at Γ in one to three of its cells.", "known_error": "In our tests, mostly on vacancies, H and main-group guests in oxides and nitrides, a site's thermodynamic level in HSE06 moved by 0.05 eV in VASP at the same structures (root mean square), by 0.2 in a cell four times as large, and by 0.2 with 60% more starts, which moved a mean of six sites by 0.1. Most hardly moved, and a few by 1 eV or more. Those starts moved HSE06's vertical levels by 0.4 eV, and formation energies in both HSE06 and r²SCAN by 0.2, apart from two sites in Si₃N₄. Where we compared them, HSE06's gaps of such cells lay from about 1.5 eV under measured ones (SiO₂ and AlN) to about 1 over (Nb₂O₅), so whether a level near an edge is in a real film's gap isn't settled.", "check_against_measurements": "In HSE06, eleven vertical levels in amorphous oxides were 0.9 eV from measured absorption, photoemission and detrapping energies (root mean square), which misses our bar of 0.6, though an absorption also has the attraction that these leave out. The error in a change was 1.2 eV, against 2.1 for predicting none. HSE06's thermodynamic levels in two silicate glasses failed against redox potentials in melts: under 80% of pairs were in order, and changes were worse than predicting none. A melt compensates each charge and these cells don't, and the errors follow the defect's charge, by about 1 eV for each unit.", "definitions": "A level is the Fermi level at which two relaxed charges are equal in energy, whatever barrier lies between them. A vertical level keeps the atoms of its first charge, and has no attraction between electron and hole. Each method's edges are its own highest filled and lowest empty levels of the same cell with nothing added. They can be tail states, and they and the film's own traps can lie on the miscoordinated atoms that a fast quench leaves. U is the level at which a charge gains an electron less that at which it loses one. It is given only at sites where every carrier is on or beside the defect, and the spin on the Te changes in both steps with no bond between anions made or broken, so its mean needn't be the difference of the mean levels. A carrier counts as spread if under about half of it lies in a sphere of 15 atoms' volume. So small a cell can't hold a shallow, hydrogen-like state. A state with no unpaired electron is spin-restricted. Each method has its own state of each charge, which is the lowest that it found, except that one with a spread carrier has to be 0.7 eV lower to count, and one with a carrier trapped elsewhere 0.5 eV. Charges that weren't tried can be lower, as the film itself can trap further carriers. A bond is any contact within 0.45 Å of the covalent radii's sum that no third atom bridges at over 80°. Formation energies have the Fermi level at the method's own valence edge, and exchange atoms with trigonal Te and bcc Ta. They leave out what the glass itself gained, where undoing the defect shows a gain. If the Te held all the change, its formal valence would be the charge plus 5. An atom's spin or share is that in its Voronoi cell.", "charges_tried": ["+1", "0", "−1"], "site": "3 of 6", "place_angstrom": [6.67, 9.5, 6.53], "bonds_of_the_Ta_that_was_there_in_r2scan": "O at 1.87, O at 1.94, O at 1.96, O at 2.00, O at 2.08, O at 2.13 Å", "the_host_cells_atoms_by_number_of_bonds_in_r2scan": {"O": {"2": 53, "3": 22}, "Ta": {"5": 11, "6": 16, "7": 3}}, "structure_before_relaxing_made_from_the_r2scan_host": {"lattice_angstrom": [[11.624, -0.407, 0.183], [-0.397, 11.579, -0.076], [0.184, -0.077, 10.814]], "positions_angstrom": {"O1": [2.91, 5.74, 5.23], "O2": [9.47, 3.87, 9.41], "O3": [9.46, 6.57, 5.04], "O4": [4.05, 11.35, 11.11], "O5": [1.87, 8.79, 4.01], "O6": [4.8, 4.68, 3.79], "O7": [8.58, 9.22, 6.25], "O8": [9.9, 10.97, 2.96], "O9": [0.18, 5.49, 5.6], "O10": [2.19, 9.93, 1.69], "O11": [-0.23, 8.32, 6.18], "O12": [9.39, 3.57, 1.46], "O13": [-0.16, 4.14, 3.32], "O14": [2.23, 11.22, 5.72], "O15": [3.24, 1.93, 1.43], "O16": [4.48, 6.99, 6.96], "O17": [4.44, 8.81, 9.88], "O18": [5.48, 8.97, 5.09], "O19": [1.56, 3.87, 1.14], "O20": [4.92, 6.21, 9.63], "O21": [5.24, 0.93, 8.6], "O22": [9.74, 9.31, 0.92], "O23": [8.48, 1.84, 3.33], "O24": [10.16, 2.31, 7.24], "O25": [7.59, 8.34, 3.46], "O26": [4.18, 1.59, 3.75], "O27": [10.09, -0.37, 7.92], "O28": [4.41, 3.44, 9.27], "O29": [1.49, 6.33, 2.96], "O30": [11.2, 1.51, 1.53], "O31": [-0.09, 6.08, 8.19], "O32": [5.13, 4.33, 6.66], "O33": [-0.27, 8.4, 2.58], "O34": [5.94, 2.55, 2.35], "O35": [7.23, 10.84, 2.43], "O36": [6.73, 3.68, 8.77], "O37": [1.76, 13.21, -1.05], "O38": [2.32, 7.27, 9.05], "O39": [6.88, 7.98, 7.79], "O40": [6.9, 8.16, 10.64], "O41": [7.65, 4.67, 3.51], "O42": [7.25, 4.02, 0.59], "O43": [9.58, 0.05, 10.85], "O44": [4.47, 10.83, 3.06], "O45": [11.07, 4.9, 0.4], "O46": [9.02, 6.4, 2.07], "O47": [0.69, 7.58, 11.17], "O48": [9.08, 4.74, 6.98], "O49": [2.39, 8.75, 6.8], "O50": [6.99, 10.84, 4.9], "O51": [8.37, 1.56, 9.04], "O52": [4.29, 4.05, 0.85], "O53": [3.9, 2.04, 6.41], "O54": [9.53, 7.35, 7.84], "O55": [-0.35, 10.74, 5.89], "O56": [5.95, 5.96, 11.87], "O57": [0.88, 0.93, 7.91], "O58": [3.18, -1.08, 8.9], "O59": [7.08, 11.04, 7.51], "O60": [3.07, 7.34, 1.13], "O61": [5.25, 8.53, 2.11], "O62": [0.72, -0.31, 0.19], "O63": [7.61, 5.75, 9.79], "O64": [0.04, 9.92, 8.49], "O65": [0.96, 2.04, 5.49], "O66": [4.92, 9.73, 7.63], "O67": [6.52, 6.42, 5.03], "O68": [2.02, 0.41, 3.39], "O69": [6.92, -0.78, 10.13], "O70": [1.96, 4.55, 9.61], "O71": [7.03, 2.34, 6.74], "O72": [9.84, 0.5, 5.37], "O73": [8.9, 9.35, 9.11], "O74": [9.72, 6.78, 10.38], "O75": [2.49, 3.43, 3.85], "Ta76": [10.29, 7.63, 1.27], "Ta77": [10.3, 11.22, 1.13], "Ta78": [0.98, 6.12, 9.67], "Ta79": [8.75, 0.09, 3.91], "Ta80": [5.81, 4.73, 10.26], "Ta81": [4.82, 5.68, 5.52], "Ta82": [10.14, 9.24, 7.38], "Ta83": [10.43, 6.03, 6.7], "Ta84": [1.26, 9.54, 5.57], "Ta85": [11.37, 3.35, 1.74], "Ta86": [1.44, 5.05, 4.26], "Ta87": [9.15, 4.9, 10.83], "Ta88": [5.32, 2.56, 7.62], "Ta89": [5.12, -0.74, 9.55], "Ta90": [1.64, 8.18, 2.1], "Ta91": [2.95, 3.08, 10.59], "Ta92": [7.98, 7.63, 9.27], "Ta93": [4.91, 7.6, 0.51], "Ta94": [6.03, 9.7, 3.36], "Ta95": [8.53, -0.27, 9.2], "Ta96": [7.65, 3.27, 2.39], "Ta97": [1.54, -0.26, 9.19], "Ta98": [4.18, 3.25, 2.73], "Ta99": [2.67, 1.37, 5.02], "Ta100": [3.47, 0.06, 2.2], "Ta101": [11.16, 0.83, 6.7], "Ta102": [8.04, 6.6, 3.88], "Ta103": [8.47, 3.08, 7.84], "Ta104": [3.69, 8.22, 8.07], "Te105": [6.67, 9.5, 6.53]}}, "gap_in_hse06_ev": 4.79, "gap_in_r2scan_ev": 3.71, "levels": [{"charges": "+1/0", "above_valence_edge_in_hse06_ev": 3.29, "below_conduction_edge_in_hse06_ev": 1.51, "above_valence_edge_in_r2scan_ev": 2.45}, {"charges": "0/−1", "above_valence_edge_in_hse06_ev": 2.06, "below_conduction_edge_in_hse06_ev": 2.73, "above_valence_edge_in_r2scan_ev": 1.31}, {"charges": "+1/−1", "above_valence_edge_in_hse06_ev": 2.67, "below_conduction_edge_in_hse06_ev": 2.12, "above_valence_edge_in_r2scan_ev": 1.88}], "vertical_levels": [{"from_charge": "+1", "to_charge": "0", "above_valence_edge_in_hse06_ev": 4.76, "below_conduction_edge_in_hse06_ev": 0.03}, {"from_charge": "0", "to_charge": "+1", "above_valence_edge_in_hse06_ev": 1.53, "below_conduction_edge_in_hse06_ev": 3.26}, {"from_charge": "0", "to_charge": "−1", "above_valence_edge_in_hse06_ev": 3.75, "below_conduction_edge_in_hse06_ev": 1.04}, {"from_charge": "−1", "to_charge": "0", "above_valence_edge_in_hse06_ev": 0.35, "below_conduction_edge_in_hse06_ev": 4.44}], "u_by_charge_in_hse06_ev": {"0": -1.23}, "states_in_hse06": [{"charge": "+1", "unpaired_electrons": 0, "lowest_of_the_charges_tried_at_fermi_levels": "below 2.67 eV", "formation_energy_in_r2scan_ev": 5.91, "correction_included_in_hse06_ev": 0.08, "bonds_of_the_added_Te": "O at 1.83, O at 1.88, O at 1.92, O at 1.95, O at 1.97, O at 2.04 Å", "unpaired_electrons_tried_in_either_method": [0], "starts": {"HSE06": 1, "r²SCAN": 9}, "largest_force_ev_per_angstrom": 0.038, "relaxed_positions_of_atoms_that_moved_over_0.15_angstrom": {"O18": [5.64, 8.8, 5.17], "O50": [6.85, 10.85, 4.97], "O66": [4.94, 9.81, 7.5]}}, {"charge": "0", "unpaired_electrons": 1, "carriers": "on or beside the defect", "formation_energy_in_r2scan_ev": 8.36, "bonds_of_the_added_Te": "O at 1.87, O at 2.02, O at 2.08, O at 2.09, O at 2.11, O at 2.11 Å", "atoms_with_most_spin": [{"atom": "O18", "spin": 0.32, "from_the_added_atom_angstrom": 2.1, "bonds": "Ta at 1.93, Te at 2.11 Å"}, {"atom": "Te105", "spin": 0.23}, {"atom": "O7", "spin": 0.11, "from_the_added_atom_angstrom": 2.0, "bonds": "Ta at 1.89, Te at 2.02 Å"}, {"atom": "O39", "spin": 0.11, "from_the_added_atom_angstrom": 2.1, "bonds": "Ta at 1.84, Te at 2.08 Å"}], "other_minima": [{"uncorrected_energy_over_this_in_hse06_ev": 0.35, "unpaired_electrons": 1}], "unpaired_electrons_tried_in_either_method": [1], "starts": {"HSE06": 2, "r²SCAN": 14}, "largest_force_ev_per_angstrom": 0.023, "relaxed_positions_of_atoms_that_moved_over_0.15_angstrom": {"O18": [5.29, 8.97, 4.94]}}, {"charge": "−1", "unpaired_electrons": 0, "carriers": "on or beside the defect", "lowest_of_the_charges_tried_at_fermi_levels": "above 2.67 eV", "formation_energy_in_r2scan_ev": 9.67, "correction_included_in_hse06_ev": 0.05, "bonds_of_the_added_Te": "O at 1.85, O at 1.93, O at 1.98, O at 2.21, O at 2.33 Å", "other_minima": [{"uncorrected_energy_over_this_in_hse06_ev": 0.07, "unpaired_electrons": 0}], "unpaired_electrons_tried_in_either_method": [0, 2], "starts": {"HSE06": 2, "r²SCAN": 31}, "largest_force_ev_per_angstrom": 0.03, "relaxed_positions_of_atoms_that_moved_over_0.15_angstrom": {"O6": [4.76, 4.85, 3.68], "O18": [4.94, 7.87, 4.34], "O21": [5.2, 1.07, 8.55], "O23": [8.32, 1.59, 3.21], "O24": [10.05, 2.29, 7.08], "O25": [7.44, 8.13, 3.57], "O32": [4.99, 4.51, 6.53], "O35": [7.19, 10.48, 2.45], "O39": [6.96, 7.9, 8.0], "O41": [7.8, 4.54, 3.53], "O44": [4.41, 10.77, 3.2], "O50": [6.72, 10.63, 4.84], "O51": [8.3, 1.49, 8.87], "O58": [3.12, -0.91, 8.94], "O59": [7.13, 10.77, 7.51], "O61": [5.18, 8.84, 1.76], "O65": [0.85, 1.93, 5.37], "O67": [6.76, 6.15, 5.23], "O71": [6.95, 2.52, 6.63], "O72": [9.65, 0.34, 5.35], "Ta79": [8.56, -0.13, 3.88], "Ta81": [4.82, 6.13, 5.22], "Ta88": [5.21, 2.92, 7.43], "Ta89": [5.07, -0.54, 9.4], "Ta92": [8.11, 7.61, 9.43], "Ta94": [5.85, 9.41, 3.36], "Ta101": [11.04, 0.78, 6.6], "Ta102": [8.12, 6.46, 3.98], "Te105": [6.76, 9.23, 6.56]}}]}